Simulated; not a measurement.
{"formula": "Rb2O", "space_group": "Fm-3m", "property": "relaxed structure and ground state", "method": {"name": "vdW-DF2", "program": "VASP 6.6.1", "in_general": "The crystal is relaxed with density functional theory in VASP, a plane-wave PAW code, using vdW-DF2, a nonlocal van der Waals functional, with spin. DFT starts from a learned potential's guess (PET-MAD or PET-OMat) where that lies near the starting structure, and from the starting structure too where the guess goes far. A few collinear magnetic orders are tried wherever a moment survives, and the relaxation keeps the starting symmetry unless such an order lowers it. All this is at 0 K, for perfectly ordered crystals, without zero-point energy, spin–orbit coupling or a Hubbard U. VASP gives the energies, forces and stresses, and our own optimiser moves the atoms and the cell, with the stress corrected for the finite cutoff."}, "values": {"volume_Å3_per_atom": 27.95, "density_g_per_cm3": 3.7, "formation_energy_eV_per_atom": -1.211, "band_gap_eV": 1.01, "least_direct_gap_eV": 1.54, "magnetic_order": "none"}, "structure": {"cell": {"a": 6.948}, "sites": [["Rb", "8c", 0.25, 0.25, 0.25], ["O", "4a", 0, 0, 0]], "relaxed_in": "vdW-DF2", "starting_structure": "a measured one from the Crystallography Open Database", "before_relaxation": {"space_group": "Fm-3m", "cell": {"a": 6.74}, "sites": [["Rb", "8c", 0.25, 0.25, 0.25], ["O", "4a", 0, 0, 0]]}}, "measured": ["Measured at an unlisted temperature: a = 6.740 Å (Wyckoff, Crystal Structures, volume 1, 1963; COD 9009067). The relaxed volume is 9.6% larger."], "notes_on_the_results": {"notes": ["Relaxed Rb₂O: space group Fm-3m, 3 atoms in the primitive cell, 27.95 Å³ per atom, 3.70 g/cm³", "Neighbours: Rb has 4 O at 3.01 Å [RbO₄ tetrahedron]. O has 8 Rb at 3.01 Å [ORb₈ cube]. The shortest Rb–Rb distance is 3.47 Å.", "Formation energy: −1.211 eV per atom, from bcc Rb (space group Im-3m) and O₂ molecules.", "Magnetism: no moments survive from a start with parallel spins.", "Band gap (vdW-DF2): 1.01 eV, indirect, from X to Γ. The least direct gap is 1.54 eV, at Γ."]}, "run_times": {"this_calculation": ["VASP, vdW-DF2 single point, 2 runs (3 atoms): 20 s (4×4×4 k-mesh, spin-polarised, light settings) and 20 s (6×6×6 k-mesh) on 16 vCPUs (AMD EPYC).", "The learned potential PET-OMat, finite-difference Hessian to precondition DFT's relaxation (3 atoms): 9 s on 4 vCPUs (Intel Xeon).", "VASP, vdW-DF2 relaxation (3 atoms, 5×5×5 k-mesh, 3 steps): 31 s on 16 vCPUs (AMD EPYC).", "VASP, vdW-DF2 single point with band energies (3 atoms, 5×5×5 k-mesh, bands at 64 k-points): 27 s on 16 vCPUs (AMD EPYC).", "Together these used 27 vCPU-minutes."]}}